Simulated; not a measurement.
{"formula": "CdZnTe2", "space_group": "R3m", "property": "orbital make-up of the electronic states", "method": {"name": "r²SCAN+rVV10, with Löwdin's projections of the states", "program": "our DFT code", "known_error": "In our tests on 61 crystals, our DFT code and VASP agreed within 0.05 eV on a centre and 1 point on a share nine times in ten, but another choice of orbitals often changes a share by 10 to 60% of itself, and typically moves a centre by 0.1 eV, or by 0.3 for an early metal's d and 0.7 for a metal's p."}, "notes": ["Our DFT code projects the states on free atoms' orbitals, made orthogonal by Löwdin's method, and our own script averages over energy, so counts and shares are approximate.", "A shell's centre is the mean energy of the middle 80% of its filled states, over all its element's atoms, and its marks are the means around their 10% and 90% points. Its count includes its share of the bonds, so a formally empty shell has one too.", "In our tests against measurement (in arXiv:1505.05245 and arXiv:2007.11150), r²SCAN put the d states of Zn and Cd 1.6 to 3.2 eV too high.", "Energies are from the valence-band top, and states are counted down to −17 eV. A shell may have gaps between its marks, so its centre is a mean and needn't be a level. Weight in a distant band can pull a mark far out, and the centre too.", "The shares of the highest filled and the lowest empty state are means over any states that are degenerate with them. Those within 0.3 eV can differ, since a flatter band nearby can outweigh that state.", "These states are calculated without spin–orbit coupling, which would split Te 5p.", "The remaining notes are on the crystal's structure and ground state.", "The gap in r²SCAN+rVV10 is typically 20 to 30% too narrow, by our tests.", "With spin–orbit coupling a gap in r²SCAN+rVV10 is usually too narrow, so it needn't be nearer the real one than the gap without."], "caution": "Some of these results are doubtful; see the notes after them.", "structure": {"cell": {"a": 4.446, "c": 21.933}, "sites": [["Cd", "3a", 0, 0, 0], ["Zn", "3a", 0, 0, 0.4977], ["Te", "3a", 0, 0, 0.128], ["Te", "3a", 0, 0, 0.6176]], "relaxed_in": "r²SCAN+rVV10", "starting_structure": "a calculated one from the Alexandria database"}, "values": {"filled_shells": {"Cd 4d": {"electrons_per_atom": 10.0, "centre_eV": -8.42, "lower_mark_eV": -8.6, "upper_mark_eV": -8.2}, "Zn 3d": {"electrons_per_atom": 10.0, "centre_eV": -6.94, "lower_mark_eV": -7.1, "upper_mark_eV": -6.8}, "Te 5s": {"electrons_per_atom": 1.9, "centre_eV": -11.05, "lower_mark_eV": -11.5, "upper_mark_eV": -7.7}, "Te 5p": {"electrons_per_atom": 5.1, "centre_eV": -2.29, "lower_mark_eV": -4.9, "upper_mark_eV": -0.8}}, "shares_within_0.3_eV_of_the_valence_band_top_percent": {"Te 5p": 93, "Cd 4d": 3, "Zn 3d": 1, "the rest": 3}, "shares_within_0.3_eV_of_the_conduction_band_bottom_percent": {"Te 5s": 25, "Te 5p": 11, "the rest": 64}, "shares_of_the_highest_filled_state_percent": {"Te 5p": 94, "Cd 4d": 3, "Zn 3d": 1, "the rest": 2}, "shares_of_the_lowest_empty_state_percent": {"Te 5s": 29, "Te 5p": 2, "the rest": 69}}, "ground_state": {"method": "r²SCAN+rVV10", "program": "our DFT code", "energy_above_hull_meV_per_atom": 21, "magnetic_order": "none"}, "notes_on_the_results": {"notes": ["The rest of the states lies in shells that aren't named, such as most elements' outer s, or in no orbital, as between the atoms. At the conduction-band bottom it is so large that the named shells are a poor description. Most metals' empty p shells aren't projected on, so their neighbours' counts and shares take in part of that weight.", "The remaining notes are on the crystal's structure and ground state.", "Another structure of this formula, one from the Materials Project in space group I-42d, lies 18 meV per atom below the crystal."]}, "run_times": {"this_property": ["Our DFT code, r²SCAN+rVV10 single point with density of states (4 atoms, 7×7×7 k-mesh, 15×15×15 k-mesh for the density of states): 16 s on 16 vCPUs (AMD EPYC)."]}}